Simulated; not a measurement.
{"material": "amorphous Sb₃₃Te₅₄Se₁₃", "family": "selector and phase-change alloys", "design": {"base": "Te", "second": "Se", "second_percent": 13, "third": "Sb", "third_percent": 33, "fourth": null, "fourth_percent": 0}, "nominal_atomic_percent": {"Sb": 33.0, "Se": 13.0, "Te": 54.0}, "method": "One cell of this glass, which learned potentials quenched from the melt and DFT then relaxed. One cell's values scatter about the glass's. The melts were cooled under a load, which was chosen to bring six trial glasses near their measured densities. So fast a quench leaves more disorder than a real glass has, and the composition may really crystallise or unmix. VASP then calculated the cells in r²SCAN+rVV10 at one k-point, without spin. A cell counts as relaxed if no force is over 0.15 eV/Å. A learned potential proposes how the ions follow a strain or a field, and directions in which it slides are pinned. That can leave one cell's modulus a fifth too high. The moduli are Voigt's averages, an upper bound. Neighbours are counted within 0.4 Å of the sum of their covalent radii but not across four-membered rings, and their means are over the atoms. The mean bond length averages each kind of bond's median. The formation energy is from the elements' crystals and molecules, whose runs had their own cutoff and k-meshes, with no correction. The electrons' responses are plain r²SCAN's. The spectrum is of independent electrons on a finer mesh, with the empty bands raised by HSE06's shift. Tauc's line is fitted where α is 100,000 to 400,000 per cm. The index is at 1550 nm, from that spectrum alone. The index leaves out the defects' absorption, below the Tauc gap or under 0.25 eV in r²SCAN. A nearly gapless cell's index can be a fifth from the others'.", "check_against_measurements": {"summary": "Against measurements on chalcogenide films and glasses, this method's mean error, and its root-mean-square error in a change, were: density 3% low and 4% (32 cases, and 1 with no value); Young's modulus 14% low and 20% (32 cases); index 7% high and 11% (18 cases); dielectric constant κ 4% high and 24% (8 cases, and 2 with no value); Tauc gap 22% low and 29% (27 cases). Over amorphous materials of all sorts, they were 1% high and 2% for 50 bond lengths, and 1% high and 13% for 53 coordination numbers. Between like materials the Tauc gap did no better than predicting no change. There were too few cases to judge dielectric constant κ. No formation energy or thermal conductivity was compared.", "properties": {"density": {"bar": "met", "least_change_taken_as_resolved": "10%"}, "Young's modulus": {"bar": "missed, with an error in a change of 20%, against a bar of 13% and 44% for predicting no change", "least_change_taken_as_resolved": "22%"}, "refractive index": {"bar": "missed, with an error in a change of 11%, against a bar of 3.5% and 22% for predicting no change", "least_change_taken_as_resolved": "13%"}, "mean bond length": {"bar": "missed, with an error in a change of 2.7% among films, against a bar of 2% and 22% for predicting no change", "least_change_taken_as_resolved": "4%"}, "mean coordination number": {"bar": "missed, with an error in a change of 13% (15% among films), against a bar of 10% and 69% for predicting no change", "least_change_taken_as_resolved": "17%"}}, "failed": {"Tauc gap, between like materials": "an error in a change of 29%, against a bar of 9% and 24% for predicting no change"}}, "atoms_in_the_cell": {"Sb": 34, "Se": 13, "Te": 55}, "density_g_per_cm3": 5.656, "youngs_modulus_gpa": 18.81, "mean_coordination": 2.471, "mean_bond_length_angstrom": 2.823, "formation_energy_ev_per_atom": -0.023, "bulk_modulus_gpa": 15.104, "shear_modulus_gpa": 7.277, "failures": [], "structure_from_the_learned_potential": {"cubic_cell_side_angstrom": 15.017, "positions_angstrom": {"Sb": [[13.834, 9.995, 12.685], [2.003, 8.712, 8.482], [3.146, 12.314, 6.641], [3.78, 5.166, 5.908], [11.9, 12.425, 0.575], [10.567, 0.871, 14.684], [12.178, 8.181, 2.298], [5.009, 9.048, 2.775], [6.415, 2.259, 5.417], [12.455, 4.312, 1.433], [0.647, 12.32, 3.417], [9.036, 5.41, 5.606], [8.181, 12.769, 13.746], [13.968, 9.588, 5.923], [0.307, 13.224, 13.534], [2.12, 1.62, 14.122], [11.392, 14.192, 8.815], [1.813, 8.38, 0.303], [0.663, 3.49, 3.789], [3.3, 1.973, 10.003], [5.286, 9.905, 12.289], [6.235, 8.702, 6.904], [12.702, 5.496, 11.964], [1.022, 5.28, 9.266], [10.984, 1.547, 5.374], [6.68, 5.876, 0.424], [14.47, 2.125, 11.332], [9.585, 9.694, 5.346], [3.568, 15.005, 3.61], [5.983, 0.96, 13.459], [12.564, 7.202, 8.619], [9.167, 9.491, 10.443], [13.967, 0.599, 1.724], [8.958, 3.666, 12.711]], "Se": [[11.568, 1.787, 2.174], [14.968, 0.971, 4.204], [11.55, 3.502, 13.493], [13.307, 3.899, 9.795], [9.547, 13.806, 1.026], [14.503, 11.228, 0.007], [13.064, 14.759, 14.113], [4.381, 3.424, 4.079], [13.358, 4.674, 3.931], [3.337, 6.578, 9.132], [3.386, 12.354, 3.759], [12.857, 13.394, 2.81], [8.925, 8.371, 7.532]], "Te": [[8.569, 6.342, 13.432], [12.224, 8.113, 14.064], [5.745, 13.396, 14.958], [5.829, 3.543, 11.485], [3.197, 7.659, 12.806], [2.635, 0.341, 6.29], [0.783, 0.676, 9.305], [6.35, 14.992, 3.715], [10.411, 6.376, 10.474], [8.116, 2.536, 0.143], [11.214, 11.827, 6.35], [13.596, 13.19, 10.383], [0.492, 3.405, 0.906], [9.172, 10.036, 13.352], [4.376, 10.272, 9.579], [0.32, 12.385, 6.277], [3.563, 14.996, 12.017], [2.325, 12.203, 9.559], [10.233, 6.066, 2.049], [10.394, 10.335, 2.15], [6.437, 7.246, 4.469], [8.463, 3.328, 3.773], [11.748, 7.795, 5.154], [1.929, 6.625, 4.19], [3.245, 10.874, 0.564], [13.062, 0.403, 6.944], [11.185, 4.074, 6.954], [7.031, 4.791, 7.567], [14.524, 7.608, 10.664], [7.011, 1.35, 10.122], [9.017, 2.995, 8.802], [12.634, 10.022, 8.572], [6.418, 12.6, 11.361], [0.184, 9.546, 3.097], [0.129, 7.052, 6.722], [4.495, 2.287, 0.457], [1.843, 14.27, 0.662], [1.596, 3.996, 11.826], [4.939, 0.516, 8.002], [6.6, 8.666, 0.489], [4.362, 5.245, 13.732], [6.796, 11.251, 3.216], [1.785, 3.469, 7.121], [14.286, 6.307, 14.839], [11.223, 1.466, 10.489], [8.203, 11.984, 9.364], [9.729, 13.698, 4.729], [11.674, 11.724, 11.942], [8.891, 0.4, 6.899], [3.261, 6.357, 1.718], [6.712, 8.067, 10.542], [6.78, 11.405, 5.989], [3.244, 9.442, 6.009], [9.573, 14.784, 12.051], [2.549, 11.179, 12.886]]}}, "structure_relaxed_by_dft": {"cubic_cell_side_angstrom": 15.294, "positions_angstrom": {"Sb": [[13.959, 10.225, 12.924], [2.06, 8.598, 8.697], [3.269, 12.241, 7.209], [3.917, 5.074, 5.904], [12.049, 12.637, 0.619], [10.632, 0.923, 15.041], [12.553, 8.594, 2.346], [5.207, 9.264, 2.954], [6.628, 2.424, 5.399], [12.716, 4.602, 1.301], [1.026, 12.548, 3.521], [9.365, 5.592, 5.492], [8.503, 13.146, 13.572], [14.197, 9.726, 6.305], [0.144, 13.549, 13.825], [2.152, 1.62, 14.387], [11.58, 14.586, 9.073], [1.787, 8.769, 0.738], [0.635, 3.551, 3.555], [3.332, 1.761, 10.118], [5.316, 9.966, 12.662], [6.568, 8.836, 7.116], [12.981, 5.227, 12.309], [0.954, 5.185, 9.502], [11.412, 1.565, 5.497], [6.613, 6.031, 0.484], [14.887, 2.032, 11.723], [9.844, 9.962, 5.544], [3.677, 0.177, 3.588], [6.011, 0.965, 13.625], [12.884, 7.198, 9.017], [9.18, 9.567, 10.646], [14.109, 0.558, 1.622], [8.838, 3.867, 12.869]], "Se": [[11.655, 1.816, 1.952], [14.982, 1.159, 4.178], [11.523, 3.718, 13.844], [13.504, 3.604, 10.149], [9.757, 14.005, 0.96], [14.785, 11.374, 15.158], [13.26, 14.938, 14.297], [4.594, 3.448, 3.978], [13.698, 4.872, 3.787], [3.305, 6.303, 9.118], [3.632, 12.875, 3.973], [13.256, 13.598, 2.721], [9.238, 8.474, 7.631]], "Te": [[8.635, 6.463, 13.853], [12.364, 8.372, 14.372], [6.167, 13.703, 15.056], [5.87, 3.819, 11.844], [3.24, 7.94, 13.273], [2.16, 0.62, 6.228], [0.814, 0.512, 9.704], [6.392, 15.198, 4.09], [10.828, 6.521, 10.934], [8.199, 2.553, 0.042], [11.466, 12.069, 6.609], [13.748, 13.404, 10.553], [0.418, 3.495, 0.666], [9.211, 10.354, 13.524], [4.488, 10.078, 9.959], [0.594, 12.82, 6.366], [3.651, 15.171, 12.235], [2.143, 11.875, 9.793], [10.635, 6.507, 2.046], [10.692, 10.694, 2.338], [6.576, 7.37, 4.682], [8.667, 3.484, 3.735], [12.116, 8.095, 5.23], [2.047, 6.67, 4.377], [3.369, 11.149, 0.812], [13.362, 0.41, 7.205], [11.477, 4.183, 6.977], [7.353, 5.023, 7.489], [15.041, 7.426, 10.895], [6.888, 1.849, 9.886], [9.279, 3.291, 8.724], [12.874, 10.044, 8.865], [6.513, 12.77, 11.475], [0.614, 9.74, 3.378], [0.114, 7.147, 6.887], [4.562, 2.209, 0.427], [1.696, 14.605, 0.706], [1.672, 3.966, 12.031], [4.418, 0.187, 7.856], [6.799, 8.799, 0.666], [4.397, 5.472, 13.952], [7.109, 11.33, 3.376], [1.78, 3.387, 6.873], [14.448, 6.588, 15.091], [11.153, 1.575, 10.759], [8.27, 12.002, 9.488], [10.12, 13.902, 4.886], [11.801, 11.894, 12.117], [9.183, 0.513, 6.876], [3.366, 6.625, 1.862], [6.79, 8.049, 10.73], [7.025, 11.546, 6.155], [3.393, 9.48, 6.319], [8.716, 0.358, 11.443], [2.895, 11.477, 13.407]]}}, "run_times": ["melt and quench on a learned NEP in LAMMPS, and an anneal on PET-MAD-S 1.6, 6 runs (98 to 102 atoms): 1,110 to 2,302 s each on 4 vCPUs (AMD EPYC).", "r²SCAN+rVV10 relaxation in VASP, 5 runs (98 to 102 atoms): 1,089 to 2,637 s each on 16 vCPUs (AMD EPYC).", "a step, with no result, 3 runs: 88 to 138 s each on 16 vCPUs (AMD EPYC).", "r²SCAN+rVV10 elastic constants in VASP, 5 runs (98 to 102 atoms): 1,737 to 2,365 s each on 16 vCPUs (AMD EPYC).", "HSE06 levels in VASP, 3 runs (98 to 102 atoms): 173 to 290 s each on 16 vCPUs (AMD EPYC, Intel Xeon).", "r²SCAN optical spectrum in VASP, 3 runs (98 to 102 atoms): 706 to 1,020 s each on 16 vCPUs (AMD EPYC)."]}